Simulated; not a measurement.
{"formula": "AgF", "space_group": "P6_3/mmc", "property": "surface energy and band edges", "of": {"face": "(1 0 -1 0)", "termination": "half a plane of F, with Ag at 0.91 Å beneath it as cut"}, "method": {"name": "r²SCAN on a slab, with HSE06 for the band edges that are marked so", "program": "dft", "known_error": "In our tests on ten faces, ionisation energies were on average 0.4 eV off in HSE06 and 0.8 in r²SCAN, and up to 1.1 and 1.7 too low (MgO), and seven faces' affinities 0.3 and 0.4 eV off on average, and up to 0.9 and 1.2; the surface energy is untested."}, "notes": ["The cut leaves half of one plane on each side, and a face that ends in a whole plane can have very different values.", "The cut breaks 28.9 Ag–F (2.45 Å) bonds per nm², besides 19.3 Ag–Ag (3.15 Å) contacts, for the two new faces together.", "The slab is bare and stoichiometric. A learned potential (PET-OMat) chose its cut and starting positions, from which r²SCAN relaxed it, with its middle held. A reconstruction may have been missed.", "The remaining notes are on the crystal's structure and ground state.", "r²SCAN puts Cu's and Ag's filled d levels too high, so such a compound's gap is typically 1 to 2 eV too narrow, and can close."], "structure": {"cell": {"a": 3.155, "c": 6.577}, "sites": [["Ag", "2c", "1/3", "2/3", 0.25], ["F", "2a", 0, 0, 0]], "relaxed_in": "r²SCAN", "starting_structure": "a calculated one from the Materials Cloud three-dimensional crystals database, as copied in the data set Massive Atomic Diversity", "slab": {"atoms": 64, "thickness_A": 21.9, "surface_cell": {"a": 6.31, "b": 6.58, "gamma": 90.0}}}, "values": {"surface_energy_J_per_m2": 0.48, "ionisation_energy_eV": 6.27, "electron_affinity_eV": 6.03, "ionisation_energy_hse06_eV": 7.21, "electron_affinity_hse06_eV": 5.69, "gap_at_face_eV": 0.24, "tensile_surface_stress_averaged_over_directions_N_per_m": 0.5, "outer_atoms_move_out_from_slab_middle_A": {"F": -0.38}}, "ground_state": {"method": "r²SCAN", "program": "dft", "energy_above_hull_meV_per_atom": 0, "magnetic_order": "none"}, "notes_on_the_results": {"notes": ["Another cut of this face gives 0.45 J/m²."]}, "run_times": {"this_property": ["The learned potential PET-OMat, first guess at the structure, which DFT may not use (4 atoms): 7 s on 4 vCPUs (Intel Xeon).", "The learned potential PET-OMat, screening and relaxations of candidate slabs, 4 runs (at most 128 atoms): from 60 s (1 face) to 6.6 min (13 faces) on 16 vCPUs (AMD EPYC), summing to 11 min.", "r²SCAN relaxation in a fixed cell, 9 runs (cell with vacuum): from 27 s (24 atoms, 28 k-points, 5 steps) to 2.3 min (64 atoms, 16 k-points, 4 steps) on 16 vCPUs (Intel Xeon), summing to 8.7 min.", "r²SCAN single point, 9 runs (cell with vacuum): from 9 s (48 atoms, 9 k-points) to 1.8 min (64 atoms, 20 k-points) on 16 vCPUs, summing to 6.2 min.", "r²SCAN single point, 7 runs: from 15 s (8 atoms, 324 k-points) to 47 s (4 atoms, 3,888 k-points) on 4 vCPUs (Intel Xeon), summing to 3.2 min.", "HSE06 single point with band energies (4 atoms, 324 k-points, bands at 3 k-points): 7 s on 16 vCPUs (AMD EPYC).", "r²SCAN single point with band energies, 2 runs (4 atoms, bands at 1 k-point): 5 s (324 k-points) and 5 s (405 k-points) on 4 vCPUs (Intel Xeon).", "r²SCAN single point with band energies, 3 runs (cell with vacuum): from 46 s (64 atoms, 20 k-points, bands at 20 k-points) to 1.7 min (24 atoms, 54 k-points, bands at 53 k-points) on 16 vCPUs, summing to 3.7 min.", "HSE06 single point, 4 runs (cell with vacuum): from 39 s (24 atoms, 28 k-points) to 3.4 min (48 atoms, 9 k-points) on 16 vCPUs, summing to 6.9 min.", "Together these used 10 vCPU-hours.", "These runs were for 4 cuts of its faces together."]}}